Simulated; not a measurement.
{"formula": "Rb2TlMoBr6", "space_group": "Pmmn", "property": "Bader charges", "method": {"name": "r²SCAN+U+rVV10 (U = 2.7 eV on Mo), with Bader's analysis of the density", "program": "our DFT code", "known_error": "In our tests on over 100 crystals, our DFT code's and VASP's mean charges of an element differed by 0.01 e in the median, and by about 0.3 e at most, in perchlorates, where our DFT code's match a calculation with all the electrons."}, "notes": ["A Bader charge is not an oxidation state: in a salt it's usually smaller, and in an alloy it also counts how the atoms share the space.", "Our own script averages the atoms' charges, and gives any maximum of the density on a bond between two like atoms of a non-metal or metalloid to those atoms.", "The values leave out spin–orbit coupling.", "The remaining notes are on the crystal's structure and ground state.", "r²SCAN+U+rVV10 can choose the wrong magnetic order, or give one to a crystal that really has none."], "caution": "The crystal's structure or ground state is in some doubt; see the notes after the results.", "structure": {"origin_choice": 2, "cell": {"a": 7.601, "b": 11.279, "c": 8.685}, "sites": [["Rb", "4e", 0.25, 0.0311, 0.1934], ["Tl", "2a", 0.25, 0.25, 0.6957], ["Mo", "2b", 0.25, 0.75, 0.7973], ["Br", "4e", 0.25, 0.5181, 0.7981], ["Br", "4f", 0.5034, 0.25, 0.4122], ["Br", "4f", 0.5107, 0.25, 0.9848]], "relaxed_in": "r²SCAN+U+rVV10 (U = 2.7 eV on Mo)", "starting_structure": "a calculated one from the Alexandria database"}, "values": {"mean_charges_e": {"Rb": 0.88, "Tl": 0.71, "Mo": 1.53, "Br": -0.67}, "mean_basin_volumes_Å3": {"Rb": 30.2, "Tl": 31.4, "Mo": 15.2, "Br": 38.9}}, "ground_state": {"method": "r²SCAN+U+rVV10", "program": "our DFT code", "energy_above_hull_meV_per_atom": 48, "magnetic_order": "antiferromagnetic"}, "notes_on_the_results": {"notes": ["The basins leave out 9% of the cell, where the density is under 0.001 electrons per bohr³.", "The remaining notes are on the crystal's structure and ground state.", "The ground state's band edges weren't searched for again with spin–orbit coupling, so its gap with that may be too wide.", "The gap in r²SCAN+U+rVV10 may be too narrow, but a U on Mo or W can also open a gap in a crystal that is really a metal."]}, "run_times": {"this_property": ["Our DFT code, r²SCAN+U+rVV10 single point with Bader charges (40 atoms, 32 k-points, spin-polarised): 3.3 min on 16 vCPUs (Intel Xeon)."]}}